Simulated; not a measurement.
{"formula": "La3MnAlSe7", "space_group": "P6_3", "property": "band gap and magnetic moments under pressure", "method": {"name": "r²SCAN+rVV10, from cells of slightly less and more volume with the shape and atoms relaxed, at 0 K", "program": "dft", "known_error": "In our tests of r²SCAN on nine mostly stiff crystals without moments, the gap's dE/d ln V was on average 1.0 eV from the measured one and its dE/dP 7 meV per GPa, though a soft crystal's error per GPa can be many times that, and those tests say nothing of a magnet's slopes."}, "notes": ["The remaining notes are on the crystal's structure and ground state.", "Without a U, the gap in r²SCAN+rVV10 of a compound with moments on an open d shell can be several times too narrow.", "r²SCAN+rVV10 can choose the wrong magnetic order, or give one to a crystal that really has none."], "caution": "Some of these results are doubtful; see the notes after them.", "structure": {"cell": {"a": 10.582, "c": 6.339}, "sites": [["La", "6c", 0.1456, 0.3749, 0], ["Mn", "2a", 0, 0, 0.2841], ["Al", "2b", "1/3", "2/3", 0.4156], ["Se", "2b", "1/3", "2/3", 0.7855], ["Se", "6c", 0.0942, 0.2391, 0.5428], ["Se", "6c", 0.0949, 0.5755, 0.2724]], "relaxed_in": "r²SCAN+rVV10", "starting_structure": "a guess, made by putting other elements into another crystal's structure, and relaxing or resizing it with learned potentials"}, "values": {"gap_slope_with_pressure_meV_per_GPa": -14.6, "gap_slope_with_log_volume_eV": 0.79, "least_direct_gap_slope_with_log_volume_eV": 0.51, "log_moment_slope_with_log_volume": 0.15, "hydrostatic_bulk_modulus_GPa": 53.7}, "ground_state": {"method": "r²SCAN+rVV10", "program": "dft", "energy_above_hull_meV_per_atom": 0, "band_gap_eV": 1.98, "magnetic_order": "antiferromagnetic"}, "notes_on_the_results": {"notes": ["With 2% less and more volume (steps of 0.02 in ln V), and the shape and atoms relaxed, in the same magnetic order, the pressure changes by +1.13 and −1.02 GPa, which is a bulk modulus of 53.7 GPa. Each 1% of volume changes a by 0.24% and c by 0.52%.", "The r²SCAN+rVV10 gap changes by −18 meV when squeezed and by +13 meV when stretched, so dE/d ln V is 0.79 eV and dE/dP is −14.6 meV per GPa.", "The least direct gap changes by −13 meV when squeezed and by +7 meV when stretched, so its dE/d ln V is 0.51 eV and its dE/dP is −9.4 meV per GPa. The two sides differ, so that slope is rough.", "The integral of the spin density's size, which is 0.40 μB per atom, changes by −0.32% when squeezed and by +0.30% when stretched, so d ln m/d ln V is 0.15.", "A slope of under 1 eV in the volume is within the method's error, so even its sign is unsure."]}, "run_times": {"this_property": ["r²SCAN+rVV10 relaxation in a fixed cell, 7 runs (24 atoms, 96 k-points, spin-polarised): from 55 s (1 step) to 4.7 min (4 steps) on 16 vCPUs, summing to 15 min.", "r²SCAN+rVV10 single point with band energies, 3 runs (24 atoms, 96 k-points, spin-polarised): from 49 s (bands at 42 k-points) to 82 s (bands at 43 k-points) on 16 vCPUs (AMD EPYC), summing to 3.3 min.", "Together these used 4.9 vCPU-hours."]}}